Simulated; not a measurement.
{"material": "amorphous SiO₂/largely crystalline HfO₂ with an oxide layer of 50% Sm and 50% Te", "family": "dipole layers between amorphous silica and largely crystalline hafnia", "design": {"dopant": "Sm", "codopant": "Te", "share": 50}, "added_cations_1e14_per_cm2": {"Sm": 3.63, "Te": 3.63}, "method": "Learned potentials made this structure. NEP89 quenched the two films, and PET-MAD relaxed them, and then, with every mass set to 25 u, melted the middle of the stack at 5000 K, held it at 3200 K for 4.5 ps, cooled it to 1400 K in 9 ps and then to 100 K, and relaxed it. r²SCAN in our DFT code at 500 eV (PAW, Γ point, dipole correction) then relaxed it for up to 12 steps, towards 0.12 eV/Å. Atoms tagged 0 stayed where the potentials put them, and those tagged 2 moved as one body. The undoped stacks' and crystalline oxides' values were calculated beforehand in our DFT code, with the same PAW files. A threshold shift is the vacuum step of a blank, which is the same stack with a layer of HfO₂, less this stack's. The learned potential is poor for open 4f shells, so it melted Y in place of Sm, and only the DFT relaxation tells the two apart. There Sm is trivalent, with its 4f electrons held in the core, so their levels are left out of the gap.", "check_against_measurements": "This method missed its check: for six elements, differences between mean shifts were 0.32 V off, where 0.25 was allowed and predicting no change gives 0.44. That supports a large change's direction, and not its size. The other quantities are unchecked. No measured shift was compared for Sm. No measured shift was compared for Te.", "limits": "There is no silicon channel, gate metal or fixed charge, and the layer was put at the interface by hand. The potentials have no explicit long-range electrostatics. PET-MAD's energies favour large dipoles more than r²SCAN's do, so it probably exaggerates differences between layers. The slab's free faces can set its gap. The melt's height is fixed by an assumed volume for each oxide, which the added thickness mostly repeats.", "note": "This is one small glass. Its step scatters from glass to glass by 0.6 to 1.2 V, depending on the layer, so only the mean of many is a prediction. A state's shares are as our DFT code divides it among the atoms, and another division would give other shares.", "caution": "Some of these results are doubtful; see the notes after them.", "zero_of_the_shifts": "The blank only adds HfO₂ to HfO₂, which should shift nothing, yet its vacuum step lies 0.26 ± 0.05 V from that of the stack with no layer, for an unknown cause. So the zero of these shifts is unsure by about that much, and those from the blank were mostly more negative than the measured ones.", "threshold_shift_of_all_cells_V": {"mean": -0.492, "standard_error": 0.078, "cells": 128, "mean_from_the_stack_with_no_layer": -0.228}, "r2SCAN": {"vacuum_step_hafnia_less_silica_eV": -0.209, "slab_gap_eV": 3.902, "highest_filled_state_shares": {"O": 0.95, "Si": 0.0, "Hf": 0.05, "Te": 0.0, "Sm": 0.0}, "lowest_empty_state_shares": {"O": 0.44, "Si": 0.0, "Hf": 0.03, "Te": 0.48, "Sm": 0.05}, "threshold_shift_V": -1.284, "largest_force_left_eV_per_angstrom": 0.076, "dopants": {"Sm": {"effective_coordination_number": 4.95, "oxygen_bond_angstrom": 2.293, "share_of_its_oxygens_on_Si": 0.12, "share_of_its_oxygens_on_Hf": 0.38}, "Te": {"effective_coordination_number": 2.96, "oxygen_bond_angstrom": 1.871, "share_of_its_oxygens_on_Si": 0.0, "share_of_its_oxygens_on_Hf": 0.42}}, "Si_O_Si_bridges": 47, "oxygens_on_one_Si": 2, "O_O_bonds": 0}, "HSE06_on_that_structure": {"vacuum_step_hafnia_less_silica_eV": -0.224, "slab_gap_eV": 4.939}, "structure_from_the_learned_potentials": {"cell_angstrom": [10.5, 10.5, 30.0], "elements": "O Si Si O O Si Si O O Si O O Si O O O O O Si O O O O O O O O O Si O O Si O O O Si Si O O O Si O O O Si O O Si O O Si Si Si O Si O O O O Si O O Si Si Si O Si Si O O O O Hf Hf O Hf Hf O O O Hf Hf O O O O O O O O O O Hf O O O Hf Hf Hf O O O O O O Hf O Hf O O O O O O O O O Hf Hf Hf O O O Hf O O O Hf O O Hf Hf Hf O O Hf O O Hf O O Hf O Hf Te O O O O Sm Sm O O O O Sm O Te Sm O Te O O Te O O", "tags": "1000101111101001001100001010101011101111000010000101110001101010001001101211121122121222121222211212211122211212112222212111111212112122221111221111111111111111111111", "positions_angstrom": [[10.173, 0.064, 10.076], [2.773, 7.508, 6.207], [5.548, 6.995, 7.012], [3.584, 1.217, 7.952], [2.55, 1.549, 10.362], [3.217, 6.475, 8.718], [10.402, 5.041, 10.719], [2.687, 2.6, 12.912], [4.227, 10.092, 10.113], [4.48, 9.778, 11.709], [8.287, 2.517, 9.331], [2.497, 7.604, 7.807], [2.272, 1.402, 11.954], [8.548, 8.969, 6.05], [0.393, 4.509, 6.786], [10.326, 8.97, 12.255], [6.854, 7.806, 7.523], [10.115, 5.268, 9.149], [3.878, 1.088, 9.524], [4.412, 8.238, 12.214], [9.142, 8.653, 8.62], [6.147, 5.694, 6.25], [2.276, 0.732, 5.82], [8.913, 0.657, 7.587], [1.405, 4.46, 11.013], [10.33, 0.14, 5.442], [0.724, 0.98, 12.25], [8.212, 4.478, 7.493], [10.089, 10.457, 11.703], [4.796, 1.503, 5.67], [9.236, 4.044, 11.272], [2.027, 4.667, 6.74], [2.898, 6.541, 10.286], [8.606, 0.223, 12.271], [5.13, 2.068, 9.898], [0.05, 9.358, 9.04], [5.35, 3.671, 9.675], [3.315, 0.167, 12.493], [5.962, 10.334, 12.064], [1.939, 7.69, 12.562], [6.69, 4.342, 6.95], [7.545, 0.778, 5.326], [4.416, 7.71, 6.055], [2.776, 3.269, 6.33], [7.245, 0.608, 11.484], [5.593, 3.934, 8.093], [2.401, 5.958, 5.772], [9.656, 5.201, 7.602], [9.346, 6.672, 6.991], [7.262, 2.217, 11.731], [8.824, 0.057, 6.055], [2.896, 5.108, 11.098], [0.696, 7.822, 11.544], [0.92, 8.347, 10.002], [1.202, 10.078, 6.147], [2.55, 5.073, 8.228], [4.798, 6.534, 8.372], [10.334, 6.453, 11.497], [4.026, 4.258, 10.355], [6.364, 1.635, 6.083], [6.664, 4.289, 10.411], [6.475, 1.238, 7.665], [7.914, 3.297, 10.714], [3.366, 1.736, 6.437], [7.773, 1.135, 8.649], [0.888, 9.844, 7.738], [3.419, 7.194, 13.013], [8.456, 7.984, 7.315], [6.737, 3.186, 5.838], [3.378, 5.575, 12.578], [7.369, 0.199, 9.908], [1.851, 8.677, 5.554], [4.57, 3.264, 20.583], [4.579, 2.242, 24.248], [4.481, 2.001, 18.869], [8.081, 3.231, 20.567], [1.048, 8.566, 20.498], [2.828, 1.094, 24.672], [9.8, 4.647, 20.967], [8.079, 9.912, 18.999], [2.825, 10.159, 23.145], [6.331, 10.158, 23.143], [2.864, 2.092, 20.883], [4.578, 3.495, 22.666], [4.698, 7.185, 18.89], [6.33, 8.785, 24.613], [9.828, 8.784, 24.624], [8.089, 8.747, 22.661], [2.759, 7.398, 20.506], [2.826, 6.346, 24.673], [6.315, 7.412, 20.838], [4.578, 0.77, 22.857], [9.826, 4.904, 23.149], [8.078, 6.023, 22.853], [6.329, 1.093, 24.671], [4.572, 9.962, 19.09], [8.11, 8.554, 20.503], [4.578, 7.492, 24.245], [2.859, 5.85, 19.142], [1.07, 8.746, 22.661], [8.081, 3.497, 22.664], [9.836, 9.916, 20.951], [7.983, 4.614, 19.12], [6.354, 9.9, 20.983], [1.077, 0.774, 22.856], [2.825, 4.906, 23.151], [4.577, 6.02, 22.858], [1.102, 3.296, 20.526], [6.275, 2.113, 20.764], [6.33, 3.534, 24.619], [1.104, 9.925, 19.011], [8.08, 0.773, 22.853], [8.062, 1.887, 19.044], [9.911, 7.367, 20.628], [1.077, 3.495, 22.669], [2.824, 8.786, 24.613], [6.328, 6.345, 24.672], [8.08, 2.24, 24.247], [6.328, 4.907, 23.148], [6.381, 5.977, 19.409], [4.579, 8.745, 22.661], [2.768, 8.756, 16.911], [6.294, 4.659, 21.038], [6.376, 0.666, 19.309], [0.839, 3.484, 15.743], [0.976, 7.238, 18.545], [1.201, 1.922, 19.005], [8.08, 7.492, 24.244], [2.811, 9.9, 21.01], [9.824, 3.532, 24.623], [9.844, 0.78, 19.196], [2.829, 0.709, 19.414], [1.075, 7.494, 24.246], [2.891, 4.644, 20.936], [9.825, 6.341, 24.674], [9.828, 10.154, 23.147], [9.828, 1.089, 24.674], [1.076, 6.021, 22.858], [4.579, 8.533, 20.512], [7.457, 3.592, 16.166], [3.974, 3.426, 15.652], [9.721, 5.846, 19.222], [2.828, 3.535, 24.624], [1.077, 2.24, 24.251], [0.153, 1.748, 15.527], [8.04, 7.134, 19.018], [6.181, 1.104, 17.207], [6.121, 8.989, 16.065], [3.181, 5.806, 17.154], [4.556, 7.553, 16.629], [3.593, 1.604, 14.609], [3.751, 7.017, 14.567], [9.376, 5.664, 17.132], [1.8, 0.836, 15.575], [1.077, 4.767, 19.093], [2.371, 5.053, 15.363], [5.622, 0.878, 14.6], [0.981, 8.237, 16.832], [5.412, 3.378, 17.189], [1.034, 6.824, 15.622], [6.894, 0.147, 15.732], [9.912, 1.082, 17.12], [9.876, 2.146, 20.733], [7.892, 5.4, 16.048], [6.298, 5.815, 17.108], [4.695, 4.595, 19.015]]}, "structure_after_r2SCAN": {"cell_angstrom": [10.5, 10.5, 30.0], "elements": "O Si Si O O Si Si O O Si O O Si O O O O O Si O O O O O O O O O Si O O Si O O O Si Si O O O Si O O O Si O O Si O O Si Si Si O Si O O O O Si O O Si Si Si O Si Si O O O O Hf Hf O Hf Hf O O O Hf Hf O O O O O O O O O O Hf O O O Hf Hf Hf O O O O O O Hf O Hf O O O O O O O O O Hf Hf Hf O O O Hf O O O Hf O O Hf Hf Hf O O Hf O O Hf O O Hf O Hf Te O O O O Sm Sm O O O O Sm O Te Sm O Te O O Te O O", "tags": "1000101111101001001100001010101011101111000010000101110001101010001001101211121122121222121222211212211122211212112222212111111212112122221111221111111111111111111111", "positions_angstrom": [[10.198, 0.075, 10.067], [2.773, 7.508, 6.207], [5.548, 6.995, 7.012], [3.584, 1.217, 7.952], [2.557, 1.544, 10.337], [3.217, 6.475, 8.718], [10.446, 5.04, 10.712], [2.706, 2.708, 12.778], [4.321, 10.149, 10.079], [4.543, 9.859, 11.68], [8.301, 2.522, 9.311], [2.497, 7.604, 7.807], [2.324, 1.415, 11.944], [8.548, 8.969, 6.05], [0.393, 4.509, 6.786], [10.26, 8.957, 12.204], [6.854, 7.806, 7.523], [10.115, 5.268, 9.149], [3.899, 1.129, 9.52], [4.469, 8.292, 12.073], [9.142, 8.653, 8.62], [6.147, 5.694, 6.25], [2.276, 0.732, 5.82], [8.913, 0.657, 7.587], [1.45, 4.478, 10.995], [10.33, 0.14, 5.442], [0.793, 0.938, 12.258], [8.212, 4.478, 7.493], [10.124, 10.476, 11.699], [4.796, 1.503, 5.67], [9.282, 4.041, 11.263], [2.027, 4.667, 6.74], [2.888, 6.558, 10.276], [8.661, 0.316, 12.271], [5.135, 2.124, 9.902], [0.05, 9.358, 9.04], [5.376, 3.719, 9.688], [3.378, 0.215, 12.463], [6.013, 10.395, 12.11], [1.962, 7.813, 12.506], [6.69, 4.342, 6.95], [7.545, 0.778, 5.326], [4.416, 7.71, 6.055], [2.776, 3.269, 6.33], [7.283, 0.661, 11.501], [5.593, 3.934, 8.093], [2.401, 5.958, 5.772], [9.656, 5.201, 7.602], [9.346, 6.672, 6.991], [7.279, 2.271, 11.711], [8.824, 0.057, 6.055], [2.926, 5.151, 11.14], [0.693, 7.844, 11.522], [0.917, 8.336, 9.975], [1.202, 10.078, 6.147], [2.55, 5.073, 8.228], [4.798, 6.534, 8.372], [10.383, 6.441, 11.514], [4.093, 4.342, 10.405], [6.364, 1.635, 6.083], [6.72, 4.334, 10.373], [6.475, 1.238, 7.665], [7.95, 3.325, 10.688], [3.366, 1.736, 6.437], [7.773, 1.135, 8.649], [0.888, 9.844, 7.738], [3.458, 7.347, 12.943], [8.456, 7.984, 7.315], [6.737, 3.186, 5.838], [3.39, 5.711, 12.597], [7.386, 0.22, 9.925], [1.851, 8.677, 5.554], [4.683, 4.157, 20.612], [4.689, 3.161, 24.259], [4.583, 2.883, 18.892], [8.175, 4.129, 20.585], [1.164, 9.471, 20.522], [2.938, 2.013, 24.683], [9.915, 5.554, 20.975], [8.168, 10.798, 19.015], [2.936, 11.079, 23.156], [6.441, 11.077, 23.154], [2.955, 3.009, 20.896], [4.689, 4.414, 22.677], [4.782, 8.063, 18.891], [6.441, 9.704, 24.624], [9.939, 9.704, 24.635], [8.2, 9.666, 22.672], [2.872, 8.306, 20.548], [2.936, 7.266, 24.684], [6.421, 8.315, 20.83], [4.689, 1.69, 22.868], [9.936, 5.824, 23.16], [8.188, 6.942, 22.864], [6.44, 2.012, 24.682], [4.658, 10.854, 19.107], [8.219, 9.447, 20.512], [4.688, 8.412, 24.256], [2.987, 6.741, 19.211], [1.18, 9.666, 22.672], [8.191, 4.416, 22.675], [9.946, 10.824, 20.944], [8.1, 5.511, 19.141], [6.457, 10.803, 20.986], [1.188, 1.693, 22.867], [2.935, 5.825, 23.162], [4.687, 6.939, 22.869], [1.19, 4.194, 20.538], [6.372, 3.006, 20.776], [6.44, 4.454, 24.63], [1.231, 10.811, 19.006], [8.191, 1.693, 22.864], [8.15, 2.785, 19.051], [10.035, 8.269, 20.629], [1.187, 4.415, 22.68], [2.934, 9.705, 24.624], [6.438, 7.264, 24.683], [8.191, 3.16, 24.258], [6.438, 5.826, 23.159], [6.496, 6.867, 19.419], [4.69, 9.664, 22.672], [2.9, 9.623, 16.822], [6.413, 5.564, 21.053], [6.474, 1.553, 19.322], [0.728, 4.056, 15.647], [1.136, 8.152, 18.547], [1.285, 2.819, 19.007], [8.19, 8.412, 24.255], [2.912, 10.812, 21.025], [9.934, 4.452, 24.634], [9.928, 1.67, 19.22], [2.926, 1.615, 19.444], [1.185, 8.413, 24.257], [2.999, 5.556, 20.95], [9.935, 7.26, 24.685], [9.939, 11.074, 23.158], [9.938, 2.009, 24.685], [1.186, 6.94, 22.869], [4.686, 9.434, 20.522], [7.58, 4.451, 16.091], [3.89, 4.052, 15.667], [9.83, 6.735, 19.242], [2.938, 4.455, 24.635], [1.188, 3.159, 24.262], [0.011, 2.355, 15.46], [8.163, 8.026, 19.02], [6.24, 1.887, 17.173], [6.337, 9.735, 16.104], [3.306, 6.516, 17.218], [4.66, 8.285, 16.547], [3.582, 2.127, 14.714], [3.788, 7.372, 14.502], [9.529, 6.443, 17.148], [1.606, 1.377, 15.493], [1.191, 5.664, 19.103], [2.236, 5.74, 15.526], [5.717, 1.48, 14.551], [1.094, 9.174, 16.863], [5.459, 4.244, 17.162], [1.129, 7.744, 15.69], [7.012, 0.916, 15.743], [9.903, 1.81, 17.129], [9.97, 3.051, 20.741], [8.044, 6.243, 16.06], [6.451, 6.64, 17.121], [4.822, 5.488, 19.063]]}, "notes_on_the_results": {"known_limit": "Where our DFT code holds a lanthanide's 4f shell in the core, it uses pslibrary's PAW files with an added f projector. That projector was set by agreement with VASP, so a repeat in VASP isn't wholly independent. "}, "run_times": ["melt and quench of 2 cells with the learned potential PET-MAD, 64 runs (166 atoms): 2,149 to 7,914 s each on 4 vCPUs (AMD EPYC, Intel Xeon).", "r²SCAN relaxation in our DFT code, 128 runs (166 atoms): 129 to 959 s each on 16 vCPUs (AMD EPYC, Intel Xeon).", "HSE06 single point in our DFT code, 4 runs (166 atoms): 522 to 1,186 s each on 16 vCPUs (AMD EPYC, Intel Xeon)."]}